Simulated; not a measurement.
{"material": "amorphous Zr₀.₆Ta₀.₄O₂.₂ on GaN", "family": "amorphous insulators on GaN and silicon carbide", "design": {"channel": "GaN", "host": "Zr", "guest": "Ta", "share": 0.4, "nitrogen": 0}, "what": "one cell of amorphous Zr₀.₆Ta₀.₄O₂.₂", "formula": "Ta12Zr18O66", "method": "Quenched from the melt with the learned potential PET-MAD, which also gave the vibrations, and relaxed with its cell in r²SCAN (our DFT code). The gap with vibrations is from one snapshot, so its difference from the gap at rest is noisy. A gap is at Γ. It passes over one filled level for every 20 anions, and up to as many empty ones that are spread over fewer than ten atoms. The optical permittivity is from r²SCAN in VASP.", "check_against_measurements": {"summary": "Barriers for holes were compared with 18 photoemission values from three groups, mostly of simple oxides on GaN. A change of insulator within one group's values was 0.63 eV off, against 1.03 eV for predicting no change, but among the metal oxides alone it was hardly better than predicting no change. Barriers for electrons failed the same check (1.6 eV off, no better than no change), and oxynitrides, the interface's own dipole and the other properties are unchecked.", "properties": {"barrier for holes": {"bar": "missed, with an error in a change of 0.63 eV, where 0.5 was allowed and predicting no change gives 1.03", "least_change_taken_as_resolved": "0.65 eV"}}, "failed": {"barrier for electrons": "an error in a change of 1.63 eV, against a bar of 0.50 and 1.60 for predicting no change"}}, "known_limit": "Against 12 measured cases on GaN and SiC, ten of this method's conduction edges were within about 0.8 eV, as often high as low. MgO's was about 3 eV too low, and that of an oxide of Al and Ti 1.5 eV too high. So a change in the barrier for electrons between insulators was no better than predicting none.", "caveats": ["By our own rule, a cell is partly crystallised if its cations' strongest Bragg peak is over half a perfect crystal's. Glassy ones have 0.15 to 0.4 of it, and some lie between.", "The hybrid's gaps of these glasses can miss those of real films by about 2 eV either way. Silica's is 9.9 eV against a measured 8.9 (Afanas'ev and Stesmans, 2000), and MgO's barriers on GaN are 2.3 eV for holes and 0.1 for electrons, against a measured 1.2 and 2.8 (Supardan and colleagues, 2019)."], "quench_ps": 13.8, "partly_crystallised": false, "density_g_cm3": 5.432, "optical_permittivity_zz": 3.809, "gap_ev": {"r2scan": 4.101, "hse06": 5.165, "dielectric_dependent_pbe0": 6.051, "dielectric_dependent_pbe0_with_vibrations": 5.785}, "cations": {"Ta": {"anions_around": 5.333, "median_bond_angstrom": 1.952}, "Zr": {"anions_around": 5.778, "median_bond_angstrom": 2.095}}, "largest_force_left_ev_angstrom": 0.05, "structure_from_learned_potential": {"lattice_angstrom": [[11.422, 0.0, 0.0], [0.0, 11.422, 0.0], [0.0, 0.0, 11.422]], "sites_fractional": [["Zr", 0.0116, 0.2142, 0.7208], ["Ta", 0.8112, 0.3272, 0.8763], ["O", 0.6238, 0.9774, 0.1964], ["Ta", 0.0886, 0.913, 0.1221], ["O", 0.8055, 0.4643, 0.1997], ["O", 0.1823, 0.7822, 0.1066], ["O", 0.3617, 0.8545, 0.9418], ["Zr", 0.9451, 0.9497, 0.6296], ["O", 0.108, 0.7582, 0.4225], ["O", 0.8832, 0.334, 0.7281], ["O", 0.0184, 0.8072, 0.6849], ["O", 0.6861, 0.4487, 0.7957], ["Ta", 0.7422, 0.6107, 0.7584], ["O", 0.6599, 0.7506, 0.7662], ["O", 0.921, 0.2017, 0.9154], ["O", 0.7463, 0.6272, 0.9343], ["O", 0.7545, 0.7245, 0.1367], ["O", 0.8997, 0.6325, 0.7606], ["O", 0.3323, 0.8118, 0.3543], ["O", 0.2468, 0.2006, 0.0962], ["Ta", 0.8985, 0.3271, 0.2706], ["O", 0.0156, 0.1936, 0.3138], ["Zr", 0.6576, 0.1449, 0.0968], ["O", 0.7031, 0.6156, 0.591], ["Zr", 0.2517, 0.4324, 0.8925], ["O", 0.1542, 0.4256, 0.0395], ["Zr", 0.8595, 0.5843, 0.0813], ["O", 0.8251, 0.2551, 0.408], ["O", 0.379, 0.111, 0.6554], ["O", 0.7546, 0.058, 0.8569], ["Ta", 0.908, 0.0169, 0.9335], ["Zr", 0.381, 0.6196, 0.3208], ["Zr", 0.0291, 0.6013, 0.373], ["Zr", 0.5568, 0.4441, 0.9249], ["O", 0.6125, 0.8668, 0.961], ["O", 0.3678, 0.8096, 0.6892], ["O", 0.0467, 0.0669, 0.0454], ["Zr", 0.6096, 0.7018, 0.0261], ["O", 0.2825, 0.5925, 0.9727], ["O", 0.3532, 0.5877, 0.4904], ["O", 0.6662, 0.2845, 0.9592], ["Zr", 0.0943, 0.246, 0.0255], ["Zr", 0.2773, 0.1809, 0.5311], ["Zr", 0.5159, 0.8694, 0.3245], ["O", 0.1106, 0.5299, 0.5265], ["O", 0.4019, 0.9858, 0.2164], ["O", 0.875, 0.4415, 0.9597], ["Ta", 0.6923, 0.9172, 0.786], ["O", 0.9039, 0.1282, 0.5944], ["O", 0.2113, 0.5878, 0.2664], ["O", 0.8635, 0.6561, 0.4062], ["O", 0.9886, 0.4328, 0.3529], ["O", 0.6683, 0.5025, 0.3752], ["Zr", 0.467, 0.9306, 0.055], ["Zr", 0.7835, 0.896, 0.2238], ["O", 0.4979, 0.7686, 0.1558], ["O", 0.7415, 0.2585, 0.1981], ["O", 0.0009, 0.0426, 0.7789], ["O", 0.8538, 0.8646, 0.8585], ["O", 0.9954, 0.6122, 0.1949], ["O", 0.9733, 0.3052, 0.1262], ["Ta", 0.4196, 0.9531, 0.6251], ["O", 0.2655, 0.9787, 0.5243], ["Zr", 0.3383, 0.7176, 0.8433], ["Zr", 0.6212, 0.4095, 0.23], ["O", 0.5028, 0.9429, 0.4854], ["O", 0.0043, 0.6398, 0.9762], ["O", 0.4071, 0.3653, 0.9097], ["O", 0.4964, 0.1003, 0.0334], ["O", 0.6973, 0.8173, 0.3571], ["O", 0.6041, 0.5073, 0.0807], ["O", 0.0292, 0.8829, 0.9564], ["O", 0.8293, 0.0165, 0.3427], ["O", 0.5279, 0.2537, 0.1961], ["O", 0.1654, 0.7339, 0.8331], ["Zr", 0.3756, 0.1616, 0.2023], ["Ta", 0.9228, 0.121, 0.4236], ["Ta", 0.006, 0.7513, 0.8429], ["O", 0.5034, 0.615, 0.8947], ["O", 0.3118, 0.3523, 0.5688], ["O", 0.4598, 0.4828, 0.2637], ["O", 0.5323, 0.6966, 0.3888], ["O", 0.2761, 0.5397, 0.7446], ["O", 0.0303, 0.9787, 0.474], ["O", 0.1351, 0.294, 0.8461], ["Ta", 0.1916, 0.8922, 0.4016], ["Ta", 0.257, 0.5026, 0.5835], ["O", 0.7722, 0.9209, 0.642], ["Ta", 0.6998, 0.6502, 0.4305], ["O", 0.3222, 0.1841, 0.3647], ["Zr", 0.1513, 0.6029, 0.0993], ["O", 0.8105, 0.0249, 0.0738], ["O", 0.1616, 0.9751, 0.2608], ["O", 0.1181, 0.2117, 0.5869], ["O", 0.9575, 0.8597, 0.1919], ["O", 0.5453, 0.9698, 0.7348]]}, "structure_after_r2scan": {"lattice_angstrom": [[11.51, 0.304, 0.034], [0.304, 11.297, 0.051], [0.034, 0.051, 11.457]], "sites_fractional": [["Zr", 0.0146, 0.21, 0.7216], ["Ta", 0.8105, 0.3277, 0.8763], ["O", 0.6271, 0.9887, 0.1935], ["Ta", 0.0838, 0.9078, 0.1278], ["O", 0.806, 0.4661, 0.1923], ["O", 0.1815, 0.7763, 0.106], ["O", 0.3666, 0.8637, 0.9484], ["Zr", 0.9427, 0.9407, 0.6432], ["O", 0.1166, 0.7476, 0.4168], ["O", 0.8838, 0.3328, 0.7285], ["O", 0.0276, 0.7919, 0.6804], ["O", 0.6879, 0.4539, 0.7994], ["Ta", 0.7505, 0.611, 0.756], ["O", 0.67, 0.7572, 0.7635], ["O", 0.9225, 0.1972, 0.9162], ["O", 0.7547, 0.6293, 0.932], ["O", 0.7618, 0.7283, 0.1297], ["O", 0.9062, 0.6279, 0.7581], ["O", 0.3329, 0.8116, 0.3521], ["O", 0.2488, 0.1947, 0.0934], ["Ta", 0.8962, 0.3245, 0.272], ["O", 0.0078, 0.1796, 0.3194], ["Zr", 0.6583, 0.1511, 0.1007], ["O", 0.7087, 0.6141, 0.5903], ["Zr", 0.2483, 0.4258, 0.8891], ["O", 0.158, 0.4183, 0.0396], ["Zr", 0.8677, 0.5819, 0.0766], ["O", 0.8206, 0.2573, 0.4116], ["O", 0.3693, 0.1107, 0.6542], ["O", 0.7556, 0.0614, 0.8534], ["Ta", 0.9067, 0.0155, 0.9314], ["Zr", 0.3706, 0.622, 0.3416], ["Zr", 0.026, 0.5994, 0.3685], ["Zr", 0.5527, 0.4492, 0.9226], ["O", 0.6185, 0.8762, 0.9541], ["O", 0.3679, 0.8115, 0.6972], ["O", 0.0564, 0.0564, 0.0362], ["Zr", 0.6157, 0.7075, 0.0204], ["O", 0.2846, 0.5858, 0.9684], ["O", 0.3453, 0.5926, 0.5102], ["O", 0.6682, 0.2902, 0.9614], ["Zr", 0.0958, 0.2392, 0.0238], ["Zr", 0.2725, 0.183, 0.5264], ["Zr", 0.5102, 0.8684, 0.3222], ["O", 0.1014, 0.5222, 0.5199], ["O", 0.4046, 0.9932, 0.2146], ["O", 0.8792, 0.435, 0.9592], ["Ta", 0.6905, 0.9255, 0.778], ["O", 0.9076, 0.1233, 0.6003], ["O", 0.2159, 0.577, 0.2666], ["O", 0.8619, 0.6593, 0.3999], ["O", 0.983, 0.4304, 0.3494], ["O", 0.6778, 0.5012, 0.3735], ["Zr", 0.4743, 0.9429, 0.0519], ["Zr", 0.7831, 0.8944, 0.2253], ["O", 0.5131, 0.7825, 0.1503], ["O", 0.743, 0.2606, 0.2013], ["O", 0.0112, 0.0358, 0.7827], ["O", 0.8667, 0.8721, 0.8283], ["O", 0.0008, 0.6075, 0.1887], ["O", 0.9774, 0.2976, 0.131], ["Ta", 0.4147, 0.9511, 0.6233], ["O", 0.2652, 0.978, 0.5202], ["Zr", 0.3361, 0.7278, 0.8548], ["Zr", 0.6203, 0.4178, 0.2279], ["O", 0.4997, 0.9379, 0.4857], ["O", 0.0148, 0.626, 0.9665], ["O", 0.4109, 0.3686, 0.8971], ["O", 0.4992, 0.1137, 0.0337], ["O", 0.6891, 0.8146, 0.3507], ["O", 0.5979, 0.515, 0.0774], ["O", 0.9965, 0.865, 0.9785], ["O", 0.8213, 0.0116, 0.3507], ["O", 0.5288, 0.2638, 0.1943], ["O", 0.1657, 0.7608, 0.8499], ["Zr", 0.3791, 0.1715, 0.201], ["Ta", 0.912, 0.1148, 0.4292], ["Ta", 0.0066, 0.7472, 0.844], ["O", 0.5061, 0.6263, 0.8922], ["O", 0.3082, 0.3506, 0.5733], ["O", 0.4635, 0.4911, 0.2751], ["O", 0.5305, 0.6933, 0.39], ["O", 0.2428, 0.5385, 0.7473], ["O", 0.0306, 0.9682, 0.4808], ["O", 0.1344, 0.2871, 0.8466], ["Ta", 0.1811, 0.8917, 0.4064], ["Ta", 0.243, 0.5012, 0.5879], ["O", 0.7677, 0.9303, 0.6331], ["Ta", 0.699, 0.6491, 0.4299], ["O", 0.3224, 0.1931, 0.3616], ["Zr", 0.1588, 0.594, 0.1005], ["O", 0.8155, 0.0259, 0.0735], ["O", 0.1584, 0.9709, 0.2635], ["O", 0.1142, 0.2155, 0.5841], ["O", 0.9596, 0.8589, 0.2105], ["O", 0.5427, 0.9744, 0.7287]]}, "run_times": ["r²SCAN and HSE06 on the channel's crystal in our DFT code (4 atoms): 11 s on 16 vCPUs (Intel Xeon).", "melt, quench and vibrations of the glass with PET-MAD, 6 runs (96 atoms): 2,016 to 2,925 s each on 4 vCPUs (AMD EPYC).", "r²SCAN relaxation of the glass in our DFT code, 6 runs (96 atoms): 234 to 653 s each on 16 vCPUs (AMD EPYC, Intel Xeon).", "levels of the glass in our DFT code, once with HSE06 and twice with dielectric-dependent PBE0, 6 runs (96 atoms): 194 to 673 s each on 16 vCPUs (AMD EPYC, Intel Xeon).", "melt and quench of the insulator on the channel with PET-MAD, 10 runs (273 atoms): 609 to 1,527 s each on 16 vCPUs (AMD EPYC, Intel Xeon).", "r²SCAN relaxation of the stack in our DFT code, 10 runs (363 atoms): 343 to 1,102 s each on 16 vCPUs (AMD EPYC, Intel Xeon)."]}